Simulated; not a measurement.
{"formula": "BaSrHfSnO6", "space_group": "F-43m", "property": "lattice thermal conductivity", "of": {"temperature_K": 300}, "method": {"name": "harmonic phonons by finite displacements in r²SCAN", "program": "Our DFT code for the forces and phonopy 4.13 for the interpolation, with our own scripts for the force constants and sums", "known_error": "In our tests of r²SCAN, 11 of 136 crystals with a measured structure had an imaginary mode, and in 7 crystals whose lowest mode was at 20i to 73i cm⁻¹, VASP's lay within 9 cm⁻¹ of it."}, "notes": ["The values leave out spin–orbit coupling.", "The remaining notes are on the crystal's structure and ground state.", "The gap in r²SCAN is typically 20 to 30% too narrow, by our tests."], "caution": "Some of these results are doubtful; see the notes after them.", "values": {"conductivity_W_per_m_K": null}, "structure": {"cell": {"a": 8.242}, "sites": [["Ba", "4a", 0, 0, 0], ["Sr", "4b", 0.5, 0.5, 0.5], ["Hf", "4c", 0.25, 0.25, 0.25], ["Sn", "4d", 0.75, 0.75, 0.75], ["O", "24g", -0.0008, 0.25, 0.25]], "relaxed_in": "r²SCAN", "starting_structure": "a calculated one from the Materials Project"}, "ground_state": {"method": "r²SCAN", "program": "our DFT code", "energy_above_hull_meV_per_atom": 19, "magnetic_order": "none"}, "notes_on_the_results": {"notes": ["No conductivity was calculated, since the Boltzmann equation needs every phonon to be real.", "There are imaginary modes at 4 of the 8 wavevectors that were calculated. The lowest calculated mode is 106i cm⁻¹ at Γ. It has 100% of its kinetic energy on O. O moves furthest. So the crystal would distort at 0 K, unless zero-point motion prevents it. Heat can make such a structure stable, which harmonic phonons can't show."]}, "run_times": {"this_property": ["Our DFT code, r²SCAN single point, 20 runs: from 7 s (10 atoms, 4×4×4 k-mesh) to 25 s (20 atoms, 32 k-points) on 4 vCPUs (AMD EPYC), summing to 6.2 min.", "Our DFT code, r²SCAN single point, 44 runs (40 atoms, 16 k-points): 12 to 23 s each on 16 vCPUs (AMD EPYC), summing to 11 min.", "Our DFT code, r²SCAN DFPT permittivity and Born charges with their ground state (10 atoms, 4×4×4 k-mesh, further k-points of its own for the field's response): 14 s on 4 vCPUs (AMD EPYC).", "phonopy, phonon spectrum and thermal properties from given force constants (10 atoms): 3 s on 4 vCPUs (AMD EPYC).", "phonopy, phonon density of states from given force constants (10 atoms): 3 s on 4 vCPUs (AMD EPYC).", "Together these used 3.4 vCPU-hours."]}}